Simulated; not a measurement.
{"step": "Al(N(CH3)2)3* + RuF5* → Al(N(CH3)2)3F* + RuF4*", "face": "RuAl(100)", "about": "Part of a network of reactions for the thermal atomic layer deposition of RuAl on itself. The slab was cut from the crystal at rev-vdW-DF2's lattice (a = 2.993 Å), and is 8.8 Å thick, with its lowest 57% of atoms held and Al outermost. In rev-vdW-DF2 it had the lowest surface energy of 8 endings of 5 low-index faces that aren't polar, each in its smallest cell, at chemical potentials midway between those of the film's equilibria with its two neighbouring solids. In rev-vdW-DF2's tests of this slab with Cl, CO and an adatom, a finer k-mesh than the energies' moved an energy of adsorption by up to 0.02 eV (0.9%), a wider cell (where the site was the same) by 0.02 eV (0.9%), and more held layers by 0.02 eV (1.2%), where the percentages are of those energies' mean size.", "method": "Plane-wave PAW DFT in our DFT code. rev-vdW-DF2 made the structures and vibrations, from starts that learned potentials proposed, and r²SCAN+rVV10, optB88-vdW and RPBE are single points on those structures. optB88-vdW is close kin to rev-vdW-DF2, so their agreement shows little, and RPBE has no dispersion, so it binds large fragments too weakly. A star marks what is adsorbed. Each fragment is alone in its cell on a clean face, where a film that grows is crowded and rough. Energies are electronic, with no zero-point energy unless they say so. The slab is Al72Ru54, with its lowest 72 atoms held, in a cell of 1.61 nm² by 27.5 Å, with a dipole correction. Its k-mesh is 2×2 shifted for structures and 3×3 for energies, which are extrapolated from a Gaussian smearing of 0.2 eV. Each energy had a search for lower electronic states. rev-vdW-DF2's also tested for a magnet, and the other methods have spin only where it found one. Wavenumbers are with the slab held still, so by the reduced mass the stretch of a bond to one of its atoms is too low, by up to about half where that atom is much the lighter. Reactants and products are each at their lowest found, and apart, from runs that aren't among those timed here. For a metal complex that any cycle doses, a whole silane, H2, O2, O3 and N2O, that is only among the forms in which it lands from the gas. Atoms count as bonded within 1.22 times the sum of their covalent radii plus 0.1 Å, and hollows of different stacking aren't told apart.", "search": "The learned potential PET-MAD began 18 scans and 40 guesses with the bonds half made, and refined the lowest, which it also tried at 24 other places. Another learned potential climbed from 32 copies of the lowest tops. DFT tried 3 of the lowest paths, and a lower one may exist. Moves between sites and conformers are taken to be faster than the step. One calculator jumped between all these structures, which is the likely cause of any warning on its trajectory's energy.", "known_errors": ["Against 15 barriers of small molecules on Ru, Rh, Ir and NiAl, derived from measurements (three are those of functionals that match molecular beams, one of them RPBE), the mean absolute error was 0.41 eV (46% of the mean size) in rev-vdW-DF2, 0.50 (55%) in r²SCAN+rVV10, 0.35 (39%) in optB88-vdW and 0.16 (18%) in RPBE. On average rev-vdW-DF2 put the 7 from the gas 0.56 eV (77%) too low, the 5 splittings on the surface 0.29 eV (31%) too low and the 3 recombinations 0.28 eV (22%) too high. In rev-vdW-DF2, 29 differences between them of over 0.2 eV (0.87 on average) were 58% off, and 86% had the right sign. So rev-vdW-DF2 missed our pass mark (0.2 eV and 25%, with differences under 50% off and 85% right in sign). RPBE met it. Trends between faces are barely tested. No measured case had a halogen, a precursor or a large ligand, or was on Mo or a silicide.", "In all 26 whole reactions that were checked against tabulated enthalpies (of metal halides, carbonyls and RuO₄), all four methods put the way from the gaseous precursor to the film too far uphill, by a mean 1.6 to 1.9 eV a molecule (47% to 57% of the mean size). Their spread doesn't show this error, and how it's shared among the steps is unknown.", "A random 162 steps were searched again on PET-MAD alone, about three times as hard and from another seed. In rev-vdW-DF2 its top was over 0.1 eV lower (about 14% of a typical barrier) in 24, and that much higher in 11. Only 10 of the lower ones were converged saddles that lead to the products, and those were at most 0.5 eV lower.", "As a test of the program alone, VASP made r²SCAN+rVV10 single points on the same structures for 1099 steps of smaller fragments without spin. Its barriers differed from our DFT code's by a mean 0.004 eV (0.6% of their mean size), and by at most 0.03."], "outcome": "The top is a saddle that was converged on DFT's forces, with a negative curvature along its mode. DFT relaxations from its two sides gave the structures before and after it. Those could stop at 0.05 eV/Å, so either may be a shelf and no true minimum.", "top_above_the_reactants_eV": {"rev-vdW-DF2": 0.12, "r²SCAN+rVV10": 0.01, "optB88-vdW": 0.07, "RPBE": 0.42, "range": "0.41 eV, 265% of their mean size (0.11 eV without RPBE)"}, "reaction_energy_eV": {"rev-vdW-DF2": -2.07, "r²SCAN+rVV10": -2.14, "optB88-vdW": -2.11, "RPBE": -1.75, "range": "0.39 eV, 19% of their mean size (0.07 eV without RPBE)", "signs": "agree"}, "rates": {"about": "By transition-state theory, at kT/h over the highest in free energy of the top and the two sides, with no tunnelling, diffusion or count of equivalent paths. Where two fragments meet, a constant is per site, and is to be multiplied by both coverages. The adsorbate's atoms vibrate harmonically on a rigid slab, with imaginary modes and those under 50 cm⁻¹ raised to that, which understates the entropy of what is loosely bound.", "°C": [200, 300, 400], "forward": {"rev-vdW-DF2_zero_point_change_to_the_top_eV": 0.01, "rev-vdW-DF2_prefactor_over_the_top_at_300_°C_per_s": "3.0e+12", "log10_rate_constant_per_s": {"rev-vdW-DF2": [11.0, 11.3, 11.5], "r²SCAN+rVV10": [12.2, 12.3, 12.4], "optB88-vdW": [11.6, 11.7, 11.9], "RPBE": [7.9, 8.7, 9.3], "range": [4.3, 3.6, 3.1], "range_without_RPBE": [1.2, 1.0, 0.9]}}, "backward": {"rev-vdW-DF2_zero_point_change_to_the_top_eV": -0.05, "rev-vdW-DF2_prefactor_over_the_top_at_300_°C_per_s": "1.7e+13", "log10_rate_constant_per_s": {"rev-vdW-DF2": [-9.6, -5.6, -2.7], "r²SCAN+rVV10": [-9.2, -5.2, -2.5], "optB88-vdW": [-9.6, -5.5, -2.7], "RPBE": [-9.3, -5.3, -2.5], "range": [0.4, 0.4, 0.2], "range_without_RPBE": [0.4, 0.4, 0.2]}}}, "in_rev-vdW-DF2": {"apart": {"Al(N(CH3)2)3*": "Al to 4 Al and 1 Ru; N to 1 Al (×2)", "RuF5*": "Ru to 4 Al and 1 Ru; F to 1 Al (×4)", "Al(N(CH3)2)3F*": "Al to 1 Al; N to 1 Al (×3)", "RuF4*": "Ru to 4 Al and 1 Ru; F to 1 Al (×4)"}, "along_the_path": {"before": {"eV_against_the_top_on_the_structures_mesh": -0.07, "parting_Ru29–F33_Å": 2.07, "forming_Al1–F33_Å": 2.71, "bonded": "Al to 3 Al and 1 Ru; N to 1 Al (×2); Ru to 4 Al and 1 Ru; F to 1 Al (×4)"}, "top": {"eV_against_the_top_on_the_structures_mesh": 0.0, "parting_Ru29–F33_Å": 2.23, "forming_Al1–F33_Å": 2.09, "bonded": "Al to 2 Al; N to 1 Al (×2); Ru to 4 Al and 1 Ru; F to 1 Al (×4)"}, "after": {"eV_against_the_top_on_the_structures_mesh": -1.25, "parting_Ru29–F33_Å": 4.11, "forming_Al1–F33_Å": 1.82, "bonded": "Al to 1 Al; N to 1 Al (×2); Ru to 4 Al and 1 Ru; F to 1 Al (×4)"}}, "at_the_top": {"bonds_to_the_slab_Å": {"Al1–Al(s)": [2.93, 3.0], "N6–Al(s)": [2.0], "N15–Al(s)": [2.04], "Ru29–Al(s)": [2.68, 2.73, 2.73, 2.81], "Ru29–Ru(s)": [3.12], "F30–Al(s)": [1.79], "F31–Al(s)": [1.79], "F33–Al(s)": [1.84], "F34–Al(s)": [1.79]}, "own_bonds_Å": {"Al1–N6": 2.05, "C2–N6": 1.49, "N6–C7": 1.48, "Al1–N15": 1.96, "C11–N15": 1.48, "N15–C16": 1.49, "Al1–N24": 1.81, "C20–N24": 1.45, "N24–C25": 1.45, "Ru29–F30": 2.09, "Ru29–F31": 2.12, "Ru29–F32": 1.95, "Al1–F33": 2.09, "Ru29–F33": 2.23, "Ru29–F34": 2.11}, "bader_charge_e": -3.59, "bader_charges_e": {"Al1": 2.23, "C2": 0.29, "N6": -1.48, "C7": 0.3, "C11": 0.29, "N15": -1.5, "C16": 0.28, "C20": 0.35, "N24": -1.38, "C25": 0.36, "Ru29": 0.73, "F30": -0.81, "F31": -0.82, "F32": -0.64, "F33": -0.91, "F34": -0.82}, "work_function_eV": {"clean": 3.39, "with_it": 4.24}, "d_band_centre_of_the_bonded_atoms_when_clean_eV": -1.23, "largest_move_of_a_slab_atom_Å": 0.23, "wavenumbers_cm-1": "21 58 65 73 75 91 101 108 123 139 148 158 162 167 171 173 181 192 200 206 214 225 233 234 242 246 255 263 290 306 315 327 358 360 361 366 376 401 427 443 449 452 454 484 504 534 536 623 873 890 973 998 1010 1053 1056 1068 1073 1078 1086 1120 1122 1131 1155 1181 1194 1254 1373 1379 1389 1395 1403 1410 1415 1420 1423 1424 1427 1431 1434 1444 1446 1453 1469 1470 2813 2822 2833 2853 2864 2891 2912 2917 2942 2952 2953 2966 2978 2988 2997 3008 3031 3133", "structure_Å": "Al1 0.00 0.00 2.36; C2 -3.07 -0.41 2.87; H3 -2.86 -0.57 3.94; H4 -4.04 0.11 2.79; H5 -3.20 -1.39 2.39; N6 -2.01 0.38 2.20; C7 -2.18 1.76 2.73; H8 -1.40 2.44 2.34; H9 -2.12 1.77 3.83; H10 -3.17 2.16 2.44; C11 -0.90 -2.78 2.83; H12 -1.04 -2.58 3.90; H13 -0.63 -3.85 2.72; H14 -1.85 -2.62 2.31; N15 0.18 -1.95 2.25; C16 1.43 -2.42 2.90; H17 1.58 -3.50 2.68; H18 2.31 -1.87 2.56; H19 1.36 -2.31 3.99; C20 1.38 1.86 4.16; H21 0.90 2.74 4.64; H22 2.21 1.52 4.82; H23 1.84 2.20 3.22; N24 0.41 0.80 3.93; C25 -0.25 0.43 5.16; H26 -0.96 -0.40 5.00; H27 0.48 0.09 5.92; H28 -0.82 1.27 5.62; Ru29 4.26 0.22 1.87; F30 6.35 0.23 1.92; F31 4.39 -1.90 1.92; F32 4.20 0.17 3.83; F33 2.03 0.22 1.89; F34 4.25 2.33 1.94; Al(s) 0.15 -1.98 0.21; Al(s) -2.08 0.26 0.21; Ru(s) 4.36 0.23 -1.24; Al(s) 4.33 -1.88 0.13; Al(s) 4.33 2.33 0.15; Al(s) 2.28 0.22 0.07; Al(s) 6.46 0.23 0.13"}}, "notes": ["Whatever has over nine atoms other than H is in a wider cell than the rest. Each energy is taken against its own cell's clean slab.", "Past the top further bonds part, to give Al(N(CH3)2)3F* + RuF3* + F*, so the path doesn't end at the equation's products, and any backward rate follows only from detailed balance."], "doubts": ["Some of these results are doubtful; see the notes after them."], "notes_on_the_results": {"doubts": ["On a rigid slab the saddle has no imaginary mode, so its lowest one is left out of the rates."]}, "run_times": ["a search for a fragment's poses with the learned potential PET-MAD (154 atoms): 1,726 s on 16 vCPUs (AMD EPYC).", "a search for a step's saddles with the learned potential PET-MAD (160 atoms): 4,342 s on 16 vCPUs (AMD EPYC).", "rev-vdW-DF2 search for a saddle and its ends in our DFT code, with the learned potential PET-MAD choosing the steps, 2 runs (160 atoms): 2,739 to 4,944 s each on 16 vCPUs (AMD EPYC).", "rev-vdW-DF2 relaxation of a slab in our DFT code (126 atoms): 84 s on 16 vCPUs (AMD EPYC).", "rev-vdW-DF2 single point on a slab in our DFT code, with a search for lower electronic states, 3 runs (126 to 160 atoms): 52 to 533 s each on 16 vCPUs (AMD EPYC).", "r²SCAN+rVV10 single point on a slab in our DFT code, with a search for lower electronic states, 2 runs (126 to 160 atoms): 305 to 325 s each on 16 vCPUs (AMD EPYC).", "optB88-vdW single point on a slab in our DFT code, with a search for lower electronic states, 2 runs (126 to 160 atoms): 91 to 118 s each on 16 vCPUs (AMD EPYC).", "RPBE single point on a slab in our DFT code, with a search for lower electronic states, 2 runs (126 to 160 atoms): 63 to 175 s each on 16 vCPUs (AMD EPYC, Intel Xeon).", "searches for saddles and their ends with a learned potential, and not DFT (160 atoms): 44 s on one shared H100.", "rev-vdW-DF2 force constants of an adsorbate by finite differences in our DFT code, 6 runs (160 atoms): 823 to 1,882 s each on 16 vCPUs (AMD EPYC)."]}